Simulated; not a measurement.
{"fragment": "CHCHCH", "formula": "C3H3", "face": "Rh(211)", "about": "Part of a network of reactions for the thermal atomic layer deposition of Rh on itself. The slab was cut from the crystal at rev-vdW-DF2's lattice (a = 3.811 Å), and is 8.4 Å thick, with its lowest 50% of atoms held. It has (111) terraces three atoms wide, between (100) steps. In rev-vdW-DF2's tests of this slab with Cl, CO and an adatom, a finer k-mesh than the energies' moved an energy of adsorption by up to 0.02 eV (1.3%), a wider cell (where the site was the same) by 0.006 eV (0.4%), and more held layers by 0.03 eV (1.7%), where the percentages are of those energies' mean size. The clean slab has no moment in rev-vdW-DF2, but r²SCAN+rVV10 has a magnetic state that is 2 meV an atom lower, which isn't used.", "method": "Plane-wave PAW DFT. rev-vdW-DF2 made the structures and vibrations, from starts that learned potentials proposed, and r²SCAN+rVV10, optB88-vdW and RPBE are single points on those structures. optB88-vdW is close kin to rev-vdW-DF2, so their agreement shows little, and RPBE has no dispersion, so it binds large fragments too weakly. A star marks what is adsorbed. Each fragment is alone in its cell on a clean face, where a film that grows is crowded and rough. Energies are electronic, with no zero-point energy unless they say so. The slab is Rh72, with its lowest 36 atoms held, in a cell of 1.07 nm² by 25 Å, with a dipole correction. Its k-mesh is 2×2 shifted for structures and 3×3 for energies, which are extrapolated from a Gaussian smearing of 0.2 eV. Each energy had a search for lower electronic states. rev-vdW-DF2's also tested for a magnet, and the other methods have spin only where it found one. Free molecules and solids were relaxed in rev-vdW-DF2 too, in cells and meshes of their own, and each method has one cutoff for them and the slab. Atoms count as bonded within 1.22 times the sum of their covalent radii plus 0.1 Å, and hollows of different stacking aren't told apart. Wavenumbers are with the slab held still, so by the reduced mass the stretch of a bond to one of its atoms is too low, by up to about half where that atom is much the lighter.", "search": "The learned potential PET-MAD relaxed 112 starts, which were made by docking it at random sites. It then tried 64 changes to the lowest. Another learned potential relaxed 144 more starts. DFT relaxed 5 of the proposed structures.", "known_errors": ["Against 9 binding energies of H, O and small molecules on Ru, Rh and Ir, derived from measurements, the mean absolute error was 0.33 eV (29% of the mean size) in rev-vdW-DF2, 0.49 (43%) in r²SCAN+rVV10, 0.33 (29%) in optB88-vdW and 0.29 (25%) in RPBE. In rev-vdW-DF2, all of them were too strong. RPBE's error is mostly that of NH₃ and two alkanes, which it binds too weakly or not at all. In rev-vdW-DF2, 7 differences between them of over 0.2 eV (0.61 on average) were 25% off, and 100% had the right sign. So rev-vdW-DF2 missed our pass mark (0.2 eV and 25%, with differences under 50% off and 85% right in sign). Trends between faces are barely tested. No measured case had a halogen, a precursor or a large ligand, or was on Mo or a compound.", "A random 75 early fragments were searched again, about three times as hard and from another seed. In rev-vdW-DF2 that found a state over 0.1 eV lower (3% of a mean formation energy) in 6 of them, by at most 0.8 eV. The larger ones among them had had about 50 to 65 starts on PET-MAD, where later ones have 112."], "first_starts_that_became_something_else_on_PET-MAD": {"CHCCH* + H*": 7}, "formation_energy_eV": {"reaction": "3 CH4(g) → CHCHCH* + 4.5 H2(g)", "rev-vdW-DF2": 2.35, "r²SCAN+rVV10": 2.5, "optB88-vdW": 2.44, "RPBE": 3.67, "range": "1.32 eV, 48% of their mean size (0.15 eV without RPBE)", "signs": "agree"}, "in_rev-vdW-DF2": {"bonded": "C to 2 Rh (×2)", "bonds_to_the_slab_Å": {"C1–Rh(s)": [2.03, 2.07], "C5–Rh(s)": [2.03, 2.07]}, "own_bonds_Å": {"C1–H2": 1.1, "C1–C3": 1.43, "C3–H4": 1.1, "C3–C5": 1.43, "C5–H6": 1.1}, "bader_charge_e": -0.35, "bader_charges_e": {"C1": -0.22, "H2": 0.05, "C3": -0.07, "H4": 0.05, "C5": -0.21, "H6": 0.05}, "work_function_eV": {"clean": 5.15, "with_it": 4.78}, "d_band_centre_of_the_bonded_atoms_when_clean_eV": -1.73, "largest_move_of_a_slab_atom_Å": 0.12, "wavenumbers_cm-1": "141 185 346 351 489 518 630 735 768 875 976 1054 1175 1209 1360 2971 2985 2995", "poses_and_their_eV_above_it_on_the_structures_mesh": [["C to 2 Rh (×2)", 0.0], ["C to 2 Rh (×2); C to 1 Rh", 0.07], ["C to 3 Rh; H to 1 Rh; C to 1 Rh; C to 2 Rh", 0.19], ["C to 2 Rh (×2); C to 1 Rh", 0.22], ["C to 3 Rh; C to 1 Rh; C to 2 Rh", 0.3]], "structure_Å": "C1 0.00 0.00 0.74; H2 0.84 -0.32 1.37; C3 -1.08 0.67 1.38; H4 -1.17 0.57 2.47; C5 -1.96 1.60 0.74; H6 -2.44 2.35 1.37; Rh(s) 0.31 0.22 -1.26; Rh(s) -1.15 -1.56 0.02; Rh(s) -1.80 1.95 -1.26; Rh(s) -3.26 0.16 0.02"}, "run_times": ["a search for a fragment's poses with the learned potential PET-MAD (78 atoms): 492 s on 16 vCPUs (AMD EPYC).", "relaxations with a learned potential, and not DFT (78 atoms): 29 s on one shared H100.", "rev-vdW-DF2 relaxation of a slab, 6 runs (72 to 78 atoms): 34 to 510 s each on 16 vCPUs (AMD EPYC, Intel Xeon).", "rev-vdW-DF2 single point on a slab, with a search for lower electronic states, 4 runs (72 to 78 atoms): 25 to 1,184 s each on 16 vCPUs (AMD EPYC, Intel Xeon).", "r²SCAN+rVV10 single point on a slab, with a search for lower electronic states, 2 runs (72 to 78 atoms): 122 to 162 s each on 16 vCPUs (AMD EPYC).", "optB88-vdW single point on a slab, with a search for lower electronic states, 2 runs (72 to 78 atoms): 38 to 50 s each on 16 vCPUs (AMD EPYC).", "RPBE single point on a slab, with a search for lower electronic states, 2 runs (72 to 78 atoms): 29 to 55 s each on 16 vCPUs (AMD EPYC, Intel Xeon).", "rev-vdW-DF2 force constants of an adsorbate by finite differences in the DFT code (78 atoms): 1,455 s on 16 vCPUs (Intel Xeon)."]}